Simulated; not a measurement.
{"material": "Pnma GeSe(100) on C2/m Ga₄GeO₈(20-1)", "family": "junctions of semiconductors and insulators", "design": {"substrate": "Ga4GeO8", "film": "GeSe", "fit": 1}, "method": "One abrupt interface between two stoichiometric slabs in vacuum, at 0 K, with the film strained to the substrate. Indices are on the axes of each space group's standard setting. Each crystal was relaxed beforehand in r²SCAN+rVV10 in VASP. The learned potential PET-MAD ranked its faces and endings, and with D3 chose the arrangement, and but for magnetic metals and some other magnets set the film's thinning and inner displacements and each slab's far face, which DFT holds as they are. r²SCAN+rVV10 in our DFT code (PAW, 480 eV, dipole correction) relaxed up to 6 Å on each side of the interface, and the same atoms of each slab alone, for up to three pairs of endings. The values are those of the pair with the highest work of separation less the cost of its two cuts, which is the potential's less what the bare slabs gain in DFT. Band edges are those of the unstrained bulk crystals in HSE06, plus any spin–orbit shift from r²SCAN in VASP, lined up by the atoms' potentials in each slab's middle, and followed to the interface along any field there.", "check_against_measurements": {"summary": "The valence offsets were compared with published measurements on 103 pairs, whatever face was measured, and the conduction offsets on 40, many of them derived from measured gaps. They were 0.91 and 0.93 eV off (root mean square). Half of the valence offsets were within 0.38 eV, but 19 missed by over 1 eV, and the worst by 3.9 eV. Sorted afterwards, those with a face that is said to be made neutral by a partly filled plane, or with a warning of a field, did no better than predicting no change, and those with a gap of over 6 eV were about 1.2 eV off. The work and the dipole are unchecked. About a fifth of the library was added after this comparison: most of its magnets, ordered alloys and semimetals, every crystal of over 24 atoms, and those with Pr, Nd or a noble gas.", "properties": {"valence offset": {"bar": "missed, with a mean error in a change of 0.92 eV, against a bar of 0.35 and 1.76 for predicting no change", "least_change_taken_as_resolved": "0.95 eV"}, "conduction offset": {"bar": "missed, with a mean error in a change of 0.70 eV, against a bar of 0.35 and 1.42 for predicting no change", "least_change_taken_as_resolved": "0.95 eV"}}}, "known_limit": "Our DFT code often warns that a k-mesh, which is shifted off Γ, lacks the crystal's symmetry. For 107 bulk crystals with that warning, the HSE06 gaps were within 0.1 eV of VASP's. Its effect on the slabs is untested.", "warnings": ["Nothing tests how far the two crystals would react in time, or whether this interface could be grown. Other faces, endings or oxygen contents can give very different values."], "caution": "Some of these results are doubtful; see the notes after them.", "substrate": {"formula": "Ga4GeO8", "space_group": "C2/m", "lattice_lengths_A": [12.183, 3.007, 9.402], "face": "(20-1)", "cells_in_the_ending": 1, "outer_planes_before_relaxing": "O, Ga at 1.0 Å, GaO₂ at 2.2 Å, O at 2.6 Å", "on_the_relaxed_bare_face": "each element's outermost atom lies at a depth of 0.0 Å for O, 0.9 Å for Ga and 3.1 Å for Ge", "hse06_gap_eV": 4.25, "r2scan_rvv10_gap_without_spin_orbit_coupling_eV": 3.02, "spin_orbit_coupling_included": true, "bare_ionisation_energy_eV": 10.05, "bare_electron_affinity_eV": 5.8}, "film": {"formula": "GeSe", "space_group": "Pnma", "lattice_lengths_A": [10.904, 3.785, 4.571], "face": "(100)", "cells_in_the_ending": 1, "outer_planes_before_relaxing": "GeSe, GeSe at 2.6 Å", "on_the_relaxed_bare_face": "each element's outermost atom lies at a depth of 0.0 Å for Ge and 0.2 Å for Se", "note": "The lattice lengths are the unstrained crystal's, and the bare levels the strained film's.", "hse06_gap_eV": 1.33, "r2scan_rvv10_gap_without_spin_orbit_coupling_eV": 1.04, "spin_orbit_coupling_included": true, "bare_ionisation_energy_eV": 4.96, "bare_electron_affinity_eV": 3.63}, "fit": "4 cells of GeSe(100) on 3 of Ga₄GeO₈(20-1), with [02-1] along [132], in 69.6 Å² and 197 atoms; the film is strained by +1.9% and −1.3% in the plane and +0.2% along its normal", "values": {"valence_offset_eV": 4.31, "conduction_offset_eV": 1.4, "work_of_separation_J_per_m2": 0.25, "shortest_distance_across_A": 2.61, "interface_dipole_eV": -0.78, "alignment": "a broken gap (type III), with the lower conduction edge in Ga₄GeO₈ and the higher valence edge in GeSe"}, "standard_errors": {"valence_offset_eV": 0.2, "conduction_offset_eV": 0.2, "interface_dipole_eV": 0.2}, "definitions": {"valence_offset_eV": "The film's valence edge less the substrate's.", "conduction_offset_eV": "The film's conduction edge less the substrate's.", "work_of_separation_J_per_m2": "The energy to part the interface into two relaxed slabs, with the film still strained.", "shortest_distance_across_A": "The shortest distance between an atom of the substrate and one of the film.", "interface_dipole_eV": "How far joining raises the film's levels against the substrate's, from where a common vacuum level puts them.", "standard_errors": "Rough allowances for tied endings, a field in a slab, charge in r²SCAN's bands or a semimetal's gap on the k-mesh. They aren't statistical, and leave out the method's own error."}, "search": ["the learned potential PET-MAD, with D3's dispersion, relaxed 32 placings, and has a work of separation of 0.41 J/m² for this one", "Ga₄GeO₈ ends, before relaxing and in one cell of its face, in O, Ga at 1.0 Å, GaO₂ at 2.2 Å, O at 2.6 Å", "GeSe ends, before relaxing and in one cell of its face, in GeSe, GeSe at 2.6 Å"], "other_endings": [], "bonding": "shortest distance across 2.61 Å (Ge–O, the film's atom first); contacts within 1.17 times their covalent radii and 0.7 Å of both atoms' shortest: none", "structure": {"cell_A": [[-4.511, -7.718, 0.0], [4.511, -7.718, 0.0], [0.0, 0.0, 60.48]], "symbols": "O Ga O O Ga O Ge O Ga O O Ga O O Ga O O Ga O Ge O Ga O O Ga O O Ga O O Ga O Ge O Ga O O Ga O O Ga O O Ga O Ge O Ga O O Ga O O Ga O O Ga O Ge O Ga O O Ga O O Ga O O Ga O Ge O Ga O O Ga O O Ga O O Ga O Ge O Ga O O Ga O O Ga O O Ga O Ge O Ga O O Ga O O Ga O O Ga O Ge O Ga O O Ga O Ge Se Se Ge Ge Se Se Ge Ge Se Se Ge Ge Se Se Ge Ge Se Se Ge Ge Se Se Ge Ge Se Se Ge Ge Se Se Ge Ge Se Se Ge Ge Se Se Ge Ge Se Se Ge Ge Se Se Ge Ge Se Se Ge Ge Se Se Ge Ge Se Se Ge Ge Se Se Ge Ge Se Se Ge Ge Se Se Ge Ge Se Se Ge Ge Se Se Ge", "substrate_atoms": 117, "positions_from_the_learned_potential_A": [[-1.5, -6.62, 7.34], [0.0, -6.8, 8.22], [3.0, -8.34, 9.37], [-0.0, -5.35, 9.57], [-1.51, -4.06, 9.79], [-0.0, -2.87, 9.69], [-0.0, -1.13, 10.43], [-1.51, -7.18, 11.25], [-0.0, -6.05, 11.51], [-1.5, -4.61, 11.66], [3.01, -9.4, 11.59], [-1.5, -3.09, 12.77], [0.0, -6.18, 13.46], [0.0, -3.14, 13.79], [-1.5, -6.27, 14.48], [0.0, -0.1, 15.49], [-1.5, -4.78, 15.62], [0.0, -3.41, 15.71], [3.01, -9.98, 16.03], [3.01, -8.25, 16.66], [0.0, -6.53, 17.28], [-1.5, -5.38, 17.6], [0.0, -4.01, 17.69], [-0.0, -0.98, 17.82], [-0.0, -2.52, 18.83], [-1.5, -5.65, 19.52], [-1.5, -2.61, 19.86], [0.0, -5.72, 20.53], [-0.0, -7.12, 21.74], [0.0, -4.21, 21.66], [-1.51, -2.76, 21.77], [0.0, -1.64, 22.11], [-1.5, -7.67, 22.88], [-1.5, -5.95, 23.66], [-0.0, -4.76, 23.52], [-1.51, -3.46, 23.75], [3.0, -8.16, 23.95], [3.01, -9.73, 25.01], [-0.01, -2.17, 25.95], [1.5, -6.62, 7.34], [3.01, -6.8, 8.22], [-3.01, -8.34, 9.37], [3.01, -5.35, 9.57], [1.5, -4.06, 9.79], [-1.51, -10.58, 9.69], [-1.51, -8.85, 10.43], [1.5, -7.18, 11.25], [3.0, -6.05, 11.51], [1.5, -4.61, 11.66], [-3.01, -9.4, 11.59], [1.5, -3.09, 12.77], [3.01, -6.18, 13.46], [-1.5, -10.86, 13.79], [1.5, -6.27, 14.48], [-1.5, -7.81, 15.49], [1.5, -4.78, 15.62], [-1.5, -11.13, 15.71], [-3.01, -9.98, 16.03], [-3.01, -8.25, 16.66], [3.01, -6.53, 17.28], [1.5, -5.38, 17.6], [-1.5, -11.73, 17.69], [-1.5, -8.69, 17.82], [-1.5, -10.24, 18.83], [1.5, -5.65, 19.52], [1.5, -2.61, 19.86], [3.01, -5.71, 20.52], [3.01, -7.12, 21.73], [-1.5, -11.92, 21.66], [1.5, -2.76, 21.77], [-1.5, -9.36, 22.11], [1.5, -7.67, 22.88], [1.5, -5.95, 23.63], [-1.5, -12.48, 23.52], [1.51, -3.46, 23.76], [-3.01, -8.17, 23.96], [-3.03, -9.73, 25.03], [-1.52, -9.85, 25.99], [-0.0, -14.33, 7.34], [-3.01, -6.8, 8.22], [-0.0, -8.34, 9.37], [-3.01, -5.35, 9.57], [-0.0, -11.78, 9.79], [1.5, -10.58, 9.69], [1.5, -8.85, 10.43], [-0.0, -14.9, 11.25], [-3.01, -6.05, 11.51], [0.0, -12.32, 11.66], [-0.0, -9.4, 11.59], [0.0, -10.81, 12.77], [-3.01, -6.18, 13.46], [1.5, -10.86, 13.79], [0.0, -13.99, 14.48], [1.5, -7.81, 15.49], [0.0, -12.5, 15.62], [1.5, -11.13, 15.71], [-0.0, -9.98, 16.03], [-0.0, -8.25, 16.66], [-3.01, -6.53, 17.28], [0.0, -13.1, 17.6], [1.5, -11.73, 17.69], [1.5, -8.69, 17.82], [1.5, -10.24, 18.83], [0.0, -13.36, 19.52], [0.0, -10.33, 19.86], [-3.01, -5.71, 20.52], [-3.01, -7.12, 21.73], [1.49, -11.92, 21.67], [-0.0, -10.47, 21.77], [1.5, -9.36, 22.1], [-0.0, -15.39, 22.87], [-0.0, -13.67, 23.63], [1.5, -12.48, 23.52], [-0.0, -11.18, 23.79], [0.0, -8.18, 23.97], [0.01, -9.73, 25.07], [1.53, -9.86, 25.99], [-3.87, -7.99, 53.14], [-1.07, -2.2, 52.95], [-3.34, -7.99, 50.68], [-1.63, -9.92, 50.48], [3.93, -7.96, 47.63], [1.11, -2.18, 47.37], [-1.15, -7.97, 45.14], [-2.83, -9.89, 44.88], [-3.89, -7.99, 42.17], [-1.07, -2.19, 41.91], [-3.32, -7.98, 39.68], [-1.63, -9.92, 39.42], [3.93, -7.96, 36.71], [1.11, -2.18, 36.45], [-1.15, -7.97, 34.21], [-2.83, -9.89, 33.96], [-3.96, -8.02, 31.01], [-1.17, -2.19, 30.92], [-3.42, -7.99, 28.54], [-1.6, -9.91, 28.4], [0.64, -11.84, 53.14], [3.44, -6.06, 52.95], [1.17, -11.84, 50.68], [-1.63, -6.06, 50.48], [-0.58, -11.82, 47.63], [-3.4, -6.04, 47.37], [-1.15, -4.11, 45.14], [-2.83, -6.03, 44.88], [0.62, -11.85, 42.17], [3.45, -6.05, 41.91], [1.19, -11.84, 39.68], [-1.63, -6.06, 39.42], [-0.58, -11.82, 36.71], [-3.4, -6.04, 36.45], [-1.15, -4.11, 34.21], [-2.83, -6.03, 33.96], [0.5, -11.84, 31.1], [3.32, -6.08, 30.9], [0.96, -11.85, 28.62], [-1.77, -6.05, 28.39], [0.64, -7.99, 53.14], [-1.07, -9.92, 52.95], [1.17, -7.99, 50.68], [2.88, -9.92, 50.48], [-0.58, -7.96, 47.63], [1.11, -9.9, 47.37], [3.36, -7.97, 45.14], [1.68, -9.89, 44.88], [0.62, -7.99, 42.17], [-1.07, -9.91, 41.91], [1.19, -7.98, 39.68], [2.88, -9.92, 39.42], [-0.58, -7.96, 36.71], [1.11, -9.9, 36.45], [3.36, -7.97, 34.21], [1.68, -9.89, 33.96], [0.49, -7.98, 31.11], [-1.19, -9.91, 31.06], [0.96, -7.97, 28.63], [2.65, -9.91, 28.35], [0.64, -4.13, 53.14], [-1.07, -6.06, 52.95], [1.17, -4.13, 50.68], [2.88, -6.06, 50.48], [-0.58, -4.1, 47.63], [1.11, -6.04, 47.37], [-1.15, -11.83, 45.14], [1.68, -6.03, 44.88], [0.62, -4.13, 42.17], [-1.07, -6.05, 41.91], [1.19, -4.12, 39.68], [2.88, -6.06, 39.42], [-0.58, -4.1, 36.71], [1.11, -6.04, 36.45], [-1.15, -11.83, 34.21], [1.68, -6.03, 33.96], [0.54, -4.1, 31.01], [-1.2, -6.03, 30.87], [1.1, -4.11, 28.54], [2.75, -6.06, 28.43]], "relaxed_positions_A": [[-1.5, -6.62, 7.34], [0.0, -6.8, 8.22], [3.0, -8.34, 9.37], [-0.0, -5.35, 9.57], [-1.51, -4.06, 9.79], [-0.0, -2.87, 9.69], [-0.0, -1.13, 10.43], [-1.51, -7.18, 11.25], [-0.0, -6.05, 11.51], [-1.5, -4.61, 11.66], [3.01, -9.4, 11.59], [-1.5, -3.09, 12.77], [0.0, -6.18, 13.46], [0.0, -3.14, 13.79], [-1.5, -6.27, 14.48], [0.0, -0.1, 15.49], [-1.5, -4.78, 15.62], [0.0, -3.41, 15.71], [3.01, -9.98, 16.03], [3.01, -8.25, 16.66], [0.0, -6.53, 17.28], [-1.5, -5.38, 17.6], [0.0, -4.01, 17.69], [0.0, -0.98, 17.82], [0.0, -2.52, 18.83], [-1.5, -5.65, 19.52], [-1.5, -2.61, 19.86], [0.0, -5.72, 20.54], [-0.0, -7.13, 21.71], [0.0, -4.21, 21.65], [-1.51, -2.76, 21.79], [-0.0, -1.63, 22.07], [-1.5, -7.67, 22.87], [-1.5, -5.94, 23.6], [-0.0, -4.75, 23.52], [-1.51, -3.45, 23.73], [3.01, -8.17, 23.93], [3.01, -9.72, 25.04], [-0.01, -2.21, 25.93], [1.5, -6.62, 7.34], [3.01, -6.8, 8.22], [-3.01, -8.34, 9.37], [3.01, -5.35, 9.57], [1.5, -4.06, 9.79], [-1.51, -10.58, 9.69], [-1.51, -8.85, 10.43], [1.5, -7.18, 11.25], [3.0, -6.05, 11.51], [1.5, -4.61, 11.66], [-3.01, -9.4, 11.59], [1.5, -3.09, 12.77], [3.01, -6.18, 13.46], [-1.5, -10.86, 13.79], [1.5, -6.27, 14.48], [-1.5, -7.81, 15.49], [1.5, -4.78, 15.62], [-1.5, -11.13, 15.71], [-3.01, -9.98, 16.03], [-3.01, -8.25, 16.66], [3.01, -6.53, 17.28], [1.5, -5.38, 17.6], [-1.5, -11.73, 17.69], [-1.5, -8.69, 17.82], [-1.5, -10.24, 18.83], [1.5, -5.65, 19.52], [1.5, -2.61, 19.86], [3.01, -5.72, 20.54], [3.01, -7.13, 21.71], [-1.5, -11.92, 21.66], [1.5, -2.76, 21.79], [-1.5, -9.35, 22.06], [1.5, -7.67, 22.87], [1.5, -5.94, 23.6], [-1.5, -12.47, 23.52], [1.51, -3.45, 23.74], [-3.01, -8.17, 23.94], [-3.02, -9.72, 25.05], [-1.52, -9.87, 25.96], [-0.0, -14.33, 7.34], [-3.01, -6.8, 8.22], [-0.0, -8.34, 9.37], [-3.01, -5.35, 9.57], [-0.0, -11.78, 9.79], [1.5, -10.58, 9.69], [1.5, -8.85, 10.43], [-0.0, -14.9, 11.25], [-3.01, -6.05, 11.51], [0.0, -12.32, 11.66], [-0.0, -9.4, 11.59], [0.0, -10.81, 12.77], [-3.01, -6.18, 13.46], [1.5, -10.86, 13.79], [0.0, -13.99, 14.48], [1.5, -7.81, 15.49], [0.0, -12.5, 15.62], [1.5, -11.13, 15.71], [0.0, -9.98, 16.03], [0.0, -8.25, 16.66], [-3.01, -6.53, 17.28], [0.0, -13.1, 17.6], [1.5, -11.73, 17.69], [1.5, -8.69, 17.82], [1.5, -10.24, 18.83], [0.0, -13.36, 19.52], [0.0, -10.33, 19.86], [-3.01, -5.72, 20.54], [-3.01, -7.13, 21.71], [1.5, -11.92, 21.65], [-0.0, -10.47, 21.79], [1.5, -9.35, 22.07], [-0.0, -15.39, 22.86], [-0.0, -13.66, 23.6], [1.5, -12.47, 23.52], [-0.0, -11.17, 23.75], [-0.0, -8.18, 23.94], [0.0, -9.72, 25.07], [1.51, -9.89, 25.95], [-4.0, -7.98, 53.11], [-1.2, -2.2, 52.92], [-3.47, -7.98, 50.64], [-1.76, -9.91, 50.45], [3.8, -7.96, 47.6], [0.98, -2.18, 47.34], [-1.28, -7.97, 45.11], [-2.96, -9.89, 44.85], [-4.02, -7.98, 42.14], [-1.2, -2.19, 41.88], [-3.45, -7.97, 39.65], [-1.76, -9.91, 39.38], [3.8, -7.96, 36.68], [0.98, -2.18, 36.42], [-1.28, -7.97, 34.18], [-2.96, -9.89, 33.93], [-3.97, -8.01, 31.1], [-1.17, -2.2, 30.97], [-3.37, -8.0, 28.62], [-1.61, -9.92, 28.57], [0.51, -11.84, 53.11], [3.31, -6.05, 52.92], [1.04, -11.84, 50.64], [-1.76, -6.06, 50.45], [-0.71, -11.82, 47.6], [-3.54, -6.03, 47.34], [-1.28, -4.11, 45.11], [-2.96, -6.03, 44.85], [0.49, -11.84, 42.14], [3.31, -6.05, 41.88], [1.06, -11.83, 39.65], [-1.76, -6.06, 39.38], [-0.71, -11.82, 36.68], [-3.54, -6.03, 36.42], [-1.28, -4.11, 34.18], [-2.96, -6.03, 33.93], [0.49, -11.86, 31.18], [3.32, -6.09, 30.94], [1.01, -11.85, 28.68], [-1.75, -6.04, 28.48], [0.51, -7.98, 53.11], [-1.2, -9.91, 52.92], [1.04, -7.98, 50.64], [2.75, -9.91, 50.45], [-0.71, -7.96, 47.6], [0.98, -9.89, 47.34], [3.23, -7.97, 45.11], [1.55, -9.89, 44.85], [0.49, -7.98, 42.14], [-1.2, -9.91, 41.88], [1.06, -7.97, 39.65], [2.75, -9.91, 39.38], [-0.71, -7.96, 36.68], [0.98, -9.89, 36.42], [3.23, -7.97, 34.18], [1.55, -9.89, 33.93], [0.49, -7.98, 31.19], [-1.2, -9.92, 31.11], [1.0, -7.98, 28.69], [2.7, -9.91, 28.48], [0.51, -4.12, 53.11], [-1.2, -6.05, 52.92], [1.04, -4.12, 50.64], [2.75, -6.06, 50.45], [-0.71, -4.1, 47.6], [0.98, -6.03, 47.34], [-1.28, -11.83, 45.11], [1.55, -6.03, 44.85], [0.49, -4.13, 42.14], [-1.2, -6.05, 41.88], [1.06, -4.12, 39.65], [2.75, -6.06, 39.38], [-0.71, -4.1, 36.68], [0.98, -6.03, 36.42], [-1.28, -11.83, 34.18], [1.55, -6.03, 33.93], [0.54, -4.11, 31.1], [-1.19, -6.03, 30.95], [1.13, -4.11, 28.61], [2.75, -6.08, 28.48]], "largest_force_eV_per_A": 0.016}, "notes_on_the_results": {"warnings": ["The slab of Ga₄GeO₈ carries a field, by which its levels are put 0.16 eV lower at the interface than in its middle. The values are less sure for that.", "In r²SCAN's narrower gaps the two crystals' bands overlap, so charge that passes between them may make the offsets too small.", "The calculated cell of GeSe differs in shape from its measured one by over 5%, so the fit and the strains may not be the real crystal's."]}, "run_times": ["structure search with the learned potential PET-MAD and D3 (197 atoms): 443 s on 16 vCPUs (AMD EPYC).", "r²SCAN+rVV10 potentials and edges of a bulk crystal in our DFT code, 2 runs (8 to 13 atoms): 7 to 10 s each on 16 vCPUs (AMD EPYC, Intel Xeon).", "HSE06 band edges of a bulk crystal in our DFT code, 2 runs (8 to 13 atoms): 10 to 13 s each on 16 vCPUs (AMD EPYC, Intel Xeon).", "r²SCAN+rVV10 relaxation of a slab in our DFT code, 3 runs (80 to 197 atoms): 74 to 501 s each on 16 vCPUs (AMD EPYC, Intel Xeon).", "r²SCAN+rVV10 single point of a slab in our DFT code (197 atoms): 703 s on 60 vCPUs (Intel Xeon).", "r²SCAN+rVV10 single point of a slab in our DFT code, 2 runs (80 to 117 atoms): 133 to 149 s each on 16 vCPUs (AMD EPYC, Intel Xeon)."]}